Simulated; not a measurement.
{"material": "amorphous Co₈₂B₁₂Si₆", "nominal_atomic_percent": {"B": 12.0, "Co": 82.0, "Si": 6.0}, "how_its_cells_were_made": "The learned potential PET-OMat-S 1.0 cooled 4 melts of about 100 atoms (starting temperature 2500 to 2700 K) at 68 to 73 K/ps, with its pressure corrected to DFT's, to 45% of their starting temperature, and then to 300 K in a few ps. VASP, in r²SCAN at one k-point, with collinear spin from a ferromagnetic start, then relaxed each glass's atoms and volume at 0 K. So fast a quench leaves more disorder than a real glass has, and the composition may really crystallise or unmix.", "cell": "Number 1 of 4. One cell's values scatter about the glass's.", "atoms_in_the_cell": {"B": 12, "Co": 82, "Si": 6}, "structure": {"method": "A learned potential's quench, relaxed in r²SCAN by VASP.", "cubic_cell_side_angstrom": 10.089, "positions_angstrom": {"B": [[9.71, 4.08, 0.58], [8.29, 2.25, 5.33], [3.72, 9.41, 5.96], [5.88, 1.52, 3.7], [7.67, 9.32, 0.43], [3.87, 6.66, 1.56], [1.89, 0.21, 8.29], [5.42, 1.59, 6.55], [9.5, 1.11, 2.62], [1.82, 8.74, 2.79], [9.32, 8.49, 5.25], [6.54, 6.58, 9.68]], "Co": [[5.56, 5.57, 1.22], [6.41, 7.81, 1.4], [2.01, 4.43, 7.05], [6.16, 6.93, 7.5], [0.14, 4.56, 5.61], [2.04, 2.09, 7.45], [0.3, 1.21, 9.04], [2.72, 6.99, 3.45], [6.28, 2.89, 5.22], [7.4, 1.12, 9.67], [3.17, 5.34, 0.02], [3.7, 5.95, 7.47], [0.58, 6.94, 2.5], [4.53, 7.34, 9.77], [1.36, 0.73, 3.48], [8.76, 9.47, 8.68], [6.31, 2.78, 7.88], [5.67, 8.83, 5.53], [4.36, 1.12, 4.98], [9.85, 5.23, 8.05], [0.04, 2.96, 3.51], [3.6, 4.96, 2.55], [8.67, 3.19, 9.19], [4.55, 3.0, 3.45], [3.58, 5.07, 5.04], [1.26, 3.78, 9.41], [3.7, 3.38, 8.72], [4.13, 3.18, 6.46], [7.83, 8.67, 6.59], [8.04, 4.47, 4.48], [6.0, 1.77, 1.74], [1.44, 4.96, 3.76], [9.84, 9.06, 2.88], [8.31, 6.1, 6.51], [0.24, 2.04, 5.64], [2.59, 1.67, 9.97], [5.53, 9.8, 0.66], [8.38, 2.54, 1.31], [7.41, 5.02, 8.42], [6.4, 3.41, 0.07], [2.33, 2.79, 2.54], [2.34, 2.9, 4.91], [5.84, 4.86, 6.46], [3.83, 0.64, 7.47], [1.66, 10.01, 1.16], [3.81, 8.66, 1.77], [7.65, 0.05, 2.25], [5.23, 5.08, 8.96], [0.16, 6.09, 0.19], [3.91, 7.39, 5.63], [3.37, 9.25, 4.01], [0.59, 2.26, 1.17], [8.39, 1.33, 7.25], [8.21, 3.7, 6.7], [7.45, 6.29, 2.88], [2.31, 8.55, 7.22], [5.57, 9.64, 3.2], [5.08, 7.14, 3.32], [7.93, 5.27, 0.59], [8.79, 7.75, 1.18], [0.02, 7.54, 6.94], [1.17, 8.5, 4.82], [7.82, 2.06, 3.49], [0.21, 9.93, 6.88], [2.06, 7.5, 0.75], [6.91, 0.6, 5.28], [3.75, 0.95, 2.28], [6.65, 6.74, 5.13], [7.62, 8.48, 3.92], [6.61, 8.57, 9.08], [9.14, 0.32, 4.68], [9.41, 6.6, 4.45], [2.12, 0.52, 5.68], [0.81, 8.71, 9.21], [1.69, 6.52, 8.56], [9.35, 4.95, 2.46], [9.47, 0.12, 0.77], [3.29, 9.47, 9.6], [6.29, 0.24, 7.65], [8.52, 7.11, 8.82], [6.84, 3.93, 2.43], [4.95, 1.5, 9.48]], "Si": [[4.59, 8.57, 7.78], [0.09, 3.04, 7.58], [4.22, 3.29, 1.05], [1.5, 4.7, 1.49], [5.64, 4.96, 4.02], [1.73, 6.44, 5.76]]}}, "density": {"method": "The volume that VASP's r²SCAN gave after the learned potential's quench.", "known_error": "Against 31 measured amorphous metals it was 3% high on average, and its root-mean-square error in a change was 9%.", "g_per_cm3": 8.3}}